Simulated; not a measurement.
{"formula": "Sr3Ga2P4", "space_group": "C2/c", "property": "point defect", "of": {"defect": "P vacancy", "site": ["P", "8f", 0.1581, 0.0817, 0.5757]}, "method": {"name": "HSE06 supercell at one k-point, with the atoms held where r²SCAN left them after a search in PBEsol, and corrected for its size", "program": "VASP 6.6.1, with our DFT code for the band gap and the permittivities, and pydefect 0.10.1 for the correction", "known_error": "Seven anion vacancies' levels were 0.5 eV from measured ones on average."}, "notes": ["The remaining notes are on the crystal's structure and ground state.", "The gap in r²SCAN is typically 20 to 30% too narrow, by our tests."], "caution": "Some of these results are doubtful; see the notes after them.", "structure": {"cell": {"a": 13.201, "b": 10.219, "c": 6.661, "beta": 90.41}, "sites": [["Sr", "4e", 0, 0.1003, 0.25], ["Sr", "8f", 0.1235, 0.3712, 0.5393], ["Ga", "8f", 0.2037, 0.1205, 0.9174], ["P", "8f", 0.1194, 0.3231, 0.0224], ["P", "8f", 0.1581, 0.0817, 0.5757]], "relaxed_in": "r²SCAN", "starting_structure": "a calculated one from the Materials Project"}, "values": {"host_band_gap_eV": 1.77, "stable_charges": [3, 2, 1, 0, -1], "further_charges_may_be_stable": true, "transition_levels": [{"charges": "+3/+2", "above_valence_band_eV": 0.15, "below_conduction_band_eV": 1.62}, {"charges": "+2/+1", "above_valence_band_eV": 0.22, "below_conduction_band_eV": 1.55}, {"charges": "+1/0", "above_valence_band_eV": 0.97, "below_conduction_band_eV": 0.81}, {"charges": "0/-1", "above_valence_band_eV": 1.04, "below_conduction_band_eV": 0.74}]}, "ground_state": {"method": "r²SCAN", "program": "our DFT code", "energy_above_hull_meV_per_atom": 0, "magnetic_order": "none"}, "notes_on_the_results": {"notes": ["Charges from +3 to −1 were calculated, in a supercell of 54 atoms whose images lie 10.2 Å apart. There, at one mean-value k-point, away from Γ, VASP relaxed 14 defect structures with PBEsol, and then, with r²SCAN, the best at each charge that the defect held. A relaxation stops, often at its first step in the second functional, once it is predicted to gain under 4 meV more in the first or 8 meV in the second, and that gain is counted. One that runs out of steps may have up to 50 meV left. The size correction (after Kumagai and Oba) uses a static permittivity of 14.8 to 18.5 by axis. Of two sites it is on the one that is lowest at a charge of +3, by 0.34 eV in PBEsol. Its other charges were started only there, and on another site its levels may differ.", "VASP then ran HSE06 on five of the defect's structures and on the perfect cell, with the atoms held. Those are the states that were stable in r²SCAN or might become so, and the hybrid hasn't tested any other charge. The valence-band top is the perfect cell's highest level, moved by r²SCAN's step from its k-point to the true top, and the gap of 1.8 eV is HSE06's by our DFT code.", "As the Fermi level rises through the gap, the defect's charge goes from +3 to +2, then +1, then 0, then −1. (+3/+2) lies 0.15 eV above the valence-band top and 1.62 eV below the conduction-band bottom. (+2/+1) lies 0.22 eV above the valence-band top and 1.55 eV below the conduction-band bottom. (+1/0) lies 0.97 eV above the valence-band top and 0.81 eV below the conduction-band bottom. (0/−1) lies 1.04 eV above the valence-band top and 0.74 eV below the conduction-band bottom.", "Counting from the valence-band top, the study from r²SCAN's energies, in the same gap, has (+3/+2) at 0.10 eV; (+2/+1) at 0.19 eV; (+1/0) at 0.90 eV; (0/−1) at 1.03 eV.", "At a charge of +3, its 2 nearest Ga (at first 2.39 Å away) move about 0.5 Å outwards. At a charge of +2, with one unpaired electron and 45% of the atoms' spin on one Ga and one P, its 2 nearest Ga (at first 2.39 Å away) move by 0.1 to 0.4 Å outwards. At a charge of +1, its 2 nearest Ga (at first 2.39 Å away) move about 0.15 Å inwards. At a charge of 0, with one unpaired electron and 48% of the atoms' spin on two Ga, its 2 nearest Ga (at first 2.39 Å away) move about 0.2 Å inwards. At a charge of −1, its 2 nearest Ga (at first 2.39 Å away) move about 0.25 Å inwards.", "That near the valence-band top, and at so high a charge, (+3/+2) and (+2/+1) may not lie in the gap at all, given the error of the correction for the cell's size.", "The study in r²SCAN has these doubts, which the hybrid hasn't tested. With the Fermi level at the conduction-band bottom, Ga on P's site and a distant vacancy of Ga together cost 0.8 eV less, so there this vacancy may turn into such a pair.", "The charges +2 and 0 are stable by 0.04 eV at most, which is within this method's error, so they may not all be stable.", "The remaining notes are on the crystal's structure and ground state.", "Learned potentials relaxed some other structures of this formula and put them higher, and DFT didn't calculate them, so one may still be lower."]}, "run_times": {"this_property": ["Our DFT code, r²SCAN single point (18 atoms, 24 k-points): 11 s on 4 vCPUs (AMD EPYC).", "Our DFT code, HSE06 single point with band energies (18 atoms, 36 k-points, bands at 4 k-points): 2.8 min on 32 vCPUs (AMD EPYC).", "Our DFT code, r²SCAN single point with band energies (18 atoms, 50 k-points, bands at 4 k-points): 15 s on 4 vCPUs (AMD EPYC).", "Our DFT code, r²SCAN DFPT Γ-point phonons, permittivity and Born charges with their ground state (18 atoms, 32 k-points, further k-points of its own for the field's response): 2.4 min on 16 vCPUs (AMD EPYC).", "pydefect, finite-size charge corrections, 19 runs: 2 to 3 s each on 4 vCPUs, summing to 42 s.", "Its runs, timed or not, include those on the perfect crystal, and the semilocal search for the defect's structures."]}}